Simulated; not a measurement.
{"formula": "Rh2Ir3Pt2", "space_group": "Cmmm", "property": "relaxed structure and formation energy", "method": {"name": "r²SCAN", "program": "dft", "known_error": "On alloys and other crystals with few anions or none in our tests, it missed measured formation enthalpies by 0.05 eV per atom and volumes by 1.5% on average. Its competing phases and elements may have used any of our builds. Put on one zero, their energies agreed within 0.13 meV per atom in nine of ten, but about one magnetic run in fifty ended in another state."}, "notes": ["A learned potential took the relaxation's first steps, and DFT finished it. No distortion of lower symmetry was looked for, except any that an order of spins or orbitals brings, so the crystal may be unstable against one.", "The values with spin–orbit coupling rest on a further run, with no atom moved. All the others leave it out.", "The hull is built from a list of measured and predicted phases of these elements, in the same method. Most of those were relaxed by a learned potential and then loosely by DFT, which in a few left the potential's cell as it was.", "In our tests the cohesive energies of 22 transition metals missed by 0.4 eV per atom on average, and a compound carries its elements' errors in proportion.", "The states at the Fermi level are averaged over about 0.1 eV.", "A label such as Ir1 counts that element's sites, in the structure's order.", "The formation energy is relative to fcc Rh, fcc Ir and fcc Pt.", "Our list of phases has no other structure of this formula, so none was compared."], "values": {"formation_energy_eV_per_atom": 0.041, "energy_above_hull_meV_per_atom": 70, "cohesive_energy_eV_per_atom": 6.19, "band_gap_eV": 0.0, "states_at_fermi_level_per_eV_per_atom": 1.14, "unenhanced_sommerfeld_coefficient_mJ_per_K2_per_mol_of_atoms": 2.68, "density_g_per_cm3": 18.95, "volume_Å3_per_atom": 14.68, "magnetic_order": "none", "formation_energy_with_spin_orbit_eV_per_atom": 0.036, "band_gap_with_spin_orbit_eV": 0.0, "states_at_fermi_level_with_spin_orbit_per_eV_per_atom": 1.14, "dimensions_of_bonding": 3, "is_polar": false, "nearest_neighbours_Å": {"Pt–Pt": 2.62, "Rh–Ir": 2.66, "Ir–Ir": 2.67}, "neighbours": {"Rh": "5 Ir (1 at 2.66 and 4 at 2.71 Å), 2 Rh at 2.71 Å and 4 Pt at 2.73 Å", "Ir1": "2 Rh at 2.66 Å and 10 Ir at 2.71 Å [cuboctahedron]", "Ir2": "7 Ir (1 at 2.67 and 6 at 2.71 Å), 1 Pt at 2.69 Å and 4 Rh at 2.71 Å [cuboctahedron]", "Pt": "4 Pt (2 at 2.62 and 2 at 2.71 Å), 1 Ir at 2.69 Å and 4 Rh at 2.73 Å"}, "lowest_mixture_of_other_formulas": [{"formula": "Rh2IrPt", "space_group": "P4/mmm", "share_of_atoms": 0.396, "formation_energy_eV_per_atom": -0.05, "structure_is_from": "our own calculations"}, {"formula": "RhIr8", "space_group": "I4/mmm", "share_of_atoms": 0.371, "formation_energy_eV_per_atom": -0.012, "structure_is_from": "Alexandria"}, {"formula": "RhPt4", "space_group": "I4/m", "share_of_atoms": 0.234, "formation_energy_eV_per_atom": -0.02, "structure_is_from": "Alexandria"}], "energy_above_that_mixture_meV_per_atom": 70}, "structure": {"cell": {"a": 3.867, "b": 19.635, "c": 2.707}, "sites": [["Rh", "4i", 0, 0.1354, 0], ["Ir", "2a", 0, 0, 0], ["Ir", "4j", 0, 0.432, 0.5], ["Pt", "4j", 0, 0.2948, 0.5]], "relaxed_in": "r²SCAN", "before_relaxation": {"source": "a calculated one from the Alexandria database", "space_group": "Cmmm", "cell": {"a": 3.911, "b": 19.726, "c": 2.73}, "sites": [["Rh", "4i", 0, 0.1361, 0], ["Ir", "2a", 0, 0, 0], ["Ir", "4j", 0, 0.4322, 0.5], ["Pt", "4j", 0, 0.2944, 0.5]]}}, "notes_on_the_results": {"notes": ["No lower state came from starting with parallel or opposed spins."]}, "run_times": {"relaxation_and_ground_state": ["The learned potential PET-MAD, first guess at the structure, which DFT may not use (7 atoms): 10 s on 4 vCPUs (AMD EPYC).", "r²SCAN single point, 18 runs: from 8 s (7 atoms, 351 k-points, light settings) to 59 s (14 atoms, 160 k-points, spin-polarised, light settings) on 4 vCPUs, summing to 6.0 min.", "r²SCAN single point, 2 runs (14 atoms, spin-polarised, light settings): 12 s (200 k-points) and 14 s (160 k-points) on 16 vCPUs (AMD EPYC).", "r²SCAN relaxation (7 atoms, 360 k-points, 6 steps): 22 s on 4 vCPUs (AMD EPYC).", "r²SCAN single point with band energies (7 atoms, 400 k-points, bands at 372 k-points): 13 s on 16 vCPUs (AMD EPYC).", "r²SCAN single point with density of states (7 atoms, 297 k-points, 2,376-point k-mesh for the density of states): 9 s on 16 vCPUs (AMD EPYC).", "r²SCAN+SOC single point with density of states (7 atoms, 297 k-points, 2,376-point k-mesh for the density of states): 37 s on 16 vCPUs (AMD EPYC).", "Together these used 49 vCPU-minutes."]}}